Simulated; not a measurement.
{"formula": "Sc2CrC3", "space_group": "Pbam", "property": "magnetic ground state among collinear orders", "method": {"name": "r²SCAN", "program": "dft", "known_error": "On metals of V to Ni other than oxides and halides in our tests, it told rightly whether a magnet has a net moment or is an antiferromagnet in 82 of 96, made strong magnets' net moments 14% too large on average, and gave moments to 13 of 22 that have no magnetic order. Its competing phases and elements may have used one too. Put on one zero, their energies agreed within 0.13 meV per atom in nine of ten, but about one magnetic run in fifty ended in another state."}, "notes": ["The moments are spins alone, and a site's is that within a sphere whose radius is about 0.4 of its atom's shortest bond.", "A label such as Sc2 counts that element's sites, in the structure's order.", "The polarisation is averaged over about 0.1 eV.", "Moments that are too large can reverse the polarisation's sign, as they do in iron.", "In our tests r²SCAN made most magnetic metals' net moments too large, a few by over half. A weak moment can be several times too large, and even a large one may not be real."], "caution": "Some of these results are doubtful; see the notes after them.", "structure": {"cell": {"a": 5.771, "b": 14.095, "c": 3.284}, "sites": [["Sc", "2a", 0, 0, 0], ["Sc", "2d", 0, 0.5, 0.5], ["Sc", "4g", 0.1242, 0.3129, 0], ["Cr", "4h", 0.2013, 0.1539, 0.5], ["C", "4g", 0.1819, 0.5919, 0], ["C", "4h", 0.1053, 0.7784, 0.5], ["C", "4h", 0.1376, 0.8825, 0.5]], "relaxed_in": "r²SCAN", "starting_structure": "a measured one from the Crystallography Open Database"}, "values": {"magnetic_order": "ferromagnetic", "kind_of_order_is_decided_in_this_method": true, "net_moment_μB_per_formula_unit": 1.1, "magnetisation_T": 0.19, "site_moments_μB": {"Sc2": 0.05, "Cr": 1.04, "C1": -0.11, "C2": -0.03}, "spin_polarisation_at_fermi_level_percent": 15, "list_of_orders": [{"order": "parallel spins", "energy_meV_per_magnetic_atom": 0}, {"order": "spins opposed in none of the Cr–Cr pairs at 3.28 Å, half at 3.96 Å and none at 4.92 Å", "energy_meV_per_magnetic_atom": 7.4}, {"order": "spins opposed in half of the Cr–Cr pairs at 3.28 Å, none at 3.96 Å and none at 4.92 Å", "energy_meV_per_magnetic_atom": 14.5}, {"order": "spins opposed in none of the Cr–Cr pairs at 3.28 Å, none at 3.96 Å and all at 4.92 Å", "energy_meV_per_magnetic_atom": 14.7}, {"order": "spins opposed in all of the Cr–Cr pairs at 3.28 Å, none at 3.96 Å and none at 4.92 Å (0.8 μB on Cr)", "energy_meV_per_magnetic_atom": 15.6}]}, "ground_state": {"method": "r²SCAN", "program": "dft", "energy_above_hull_meV_per_atom": 0}, "notes_on_the_results": {"notes": ["By their coarse meshes of k-points, the list's energies can be several meV off.", "This is the lowest state found from 19 collinear starts. The list's distances and energies, per Cr, are from rougher runs with fewer k-points, on the structure relaxed from parallel spins. With the two compared states relaxed and with the full k-points, the best other state lies 5.2 meV per Cr higher. The list leaves out further states, from +16.4 up."]}}